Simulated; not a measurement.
{"formula": "La5Ir2Ag", "space_group": "I4/mcm", "property": "electric field gradients and quadrupole couplings", "method": {"name": "r²SCAN", "program": "dft", "known_error": "These runs use the DFT code's usual PAW data, as the ground state did."}, "notes": ["The gradients are for atoms at rest. Vzz is the tensor's principal value of largest size. A coupling is the size of eQVzz/h, for the isotope's tabulated quadrupole moment Q (Stone, IAEA, INDC(NDS)-0833, 2021). A site's number counts its element's sites in the structure's order.", "Spin–orbit coupling is left out, which can move the gradients at and beside Ir. In our tests it moved some heavy elements' by next to nothing, and Bi's in Bi₂Se₃ by over half.", "The gradients are those of the magnetic state, whose order, uneven filling of the orbitals or slight distortion can give a site a gradient or an asymmetry that the structure's symmetry forbids. Where it makes a site's atoms differ, the largest is given. An NQR line leaves out the hyperfine field of that order, which would split it."], "caution": "Some of these results are doubtful; see the notes after them.", "structure": {"cell": {"a": 8.052, "c": 14.28}, "sites": [["La", "4c", 0, 0, 0], ["La", "16l", 0.1607, 0.6607, 0.1312], ["Ir", "8h", 0.3607, 0.8607, 0], ["Ag", "4a", 0, 0, 0.25]], "relaxed_in": "r²SCAN", "starting_structure": "a calculated one from the Alexandria database"}, "values": {"sites": {"La1": {"Vzz_1e21_V_per_m2": 7.08, "asymmetry": 0.0, "isotope": "139La", "quadrupole_coupling_size_MHz": 35.3, "highest_NQR_line_MHz": 7.56}, "La2": {"Vzz_1e21_V_per_m2": 3.38, "asymmetry": 0.53, "isotope": "139La", "quadrupole_coupling_size_MHz": 16.8, "highest_NQR_line_MHz": 3.51}, "Ir": {"Vzz_1e21_V_per_m2": -6.52, "asymmetry": 0.98, "isotope": "191Ir", "quadrupole_coupling_size_MHz": 129, "highest_NQR_line_MHz": 74.0}, "Ag": {"Vzz_1e21_V_per_m2": -5.64, "asymmetry": 0.0}}}, "ground_state": {"method": "r²SCAN", "program": "dft", "energy_above_hull_meV_per_atom": 14, "magnetic_order": "ferromagnetic"}, "notes_on_the_results": {"notes": ["By Löwdin's projections in the DFT code, Ir's d orbitals hold 8.04 electrons, and dxy + dx²−y² − (dxz + dyz)/2 − dz² is +0.04, with z along the axis of Vzz. These counts move charge from anions to cations, so they compare only between sites with like neighbours, and to about 0.03 electron. A positive imbalance makes Vzz more positive, but uneven p orbitals, which aren't counted, often outweigh it.", "The gradient at Ir is less sure than the known error says.", "At La1, La2 and Ag, a coarser mesh of k-points may change the gradient by up to a quarter, or by 0.04 × 10²¹ V/m² where it is small.", "Where the asymmetry is near 1, Vzz's sign and axis say little.", "The remaining notes are on the crystal's structure and ground state.", "DFT often gives a metal weak moments that the real one lacks, so this one's may not be real."]}, "run_times": {"this_property": ["r²SCAN single point with electric field gradients (16 atoms, 432 k-points, spin-polarised): 4.2 min on 16 vCPUs (Intel Xeon).", "r²SCAN single point with electric field gradients on a coarser k-mesh as a check (16 atoms, 200 k-points, spin-polarised): 7.1 min on 4 vCPUs (Intel Xeon).", "r²SCAN single point (16 atoms, 200 k-points, spin-polarised): 53 s on 16 vCPUs (AMD EPYC).", "Together these used 1.8 vCPU-hours."]}}